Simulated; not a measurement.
{"formula": "SrTe", "space_group": "P6_3/mmc", "property": "refractive index and optical absorption", "method": {"name": "r²SCAN+rVV10 by independent particles, moved to HSE06's gap, without excitons, local fields, phonons or spin–orbit coupling", "program": "dft", "known_error": "In our tests on 54 crystals with direct gaps over 1.2 eV, it missed the refractive index measured below the gap by 3% on average, while Abbe numbers were about a quarter too high, and absorption near the edge was often only half the measured."}, "notes": ["If p, d or f levels of Te form a band edge, spin–orbit coupling mixes them, which can brighten a weak or forbidden transition, though not one that parity forbids.", "The onsets share the error of HSE06's gap. In our tests on 150 semiconductors to which it gave 1 to 4 eV, HSE06 missed the measured gap by 0.3 eV on average, and was up to about 1 eV too narrow in ionic ones.", "The remaining notes are on the crystal's structure and ground state.", "The gap in r²SCAN+rVV10 is typically 20 to 30% too narrow, by our tests.", "With spin–orbit coupling a gap in r²SCAN+rVV10 is usually too narrow, so it needn't be nearer the real one than the gap without."], "caution": "Some of these results are doubtful; see the notes after them.", "structure": {"cell": {"a": 4.632, "c": 8.071}, "sites": [["Sr", "2a", 0, 0, 0], ["Te", "2c", "1/3", "2/3", 0.25]], "relaxed_in": "r²SCAN+rVV10", "starting_structure": "a calculated one from the Alexandria database"}, "values": {"refractive_index_at_long_wavelengths": 2.31, "electronic_permittivity": 5.34, "refractive_index_at_589_nm": 2.47, "refractive_index_at_589_nm_by_polarisation": {"across c": 2.46, "along c": 2.49}, "birefringence_at_long_wavelengths": 0.032, "birefringence_at_589_nm": 0.026, "abbe_number": 10, "onset_of_direct_absorption_at_1_per_μm_eV": 3.21, "onset_above_band_gap_eV": 0.62, "onset_of_direct_absorption_at_10_per_μm_eV": 3.4, "direct_absorption_at_589_nm_per_μm": 0, "efficiency_of_an_ideal_solar_cell_0.5_μm_thick_by_direct_absorption_percent": 2.8}, "measured": ["Measured on SrTe (Fm-3m): refractive index 2.408 (at 589 nm).", "Measured on SrTe (Fm-3m): refractive index 2.41 (at 589 nm).", "Measured on SrTe (Fm-3m): refractive index 2.367 (at 656 nm)."], "ground_state": {"method": "r²SCAN+rVV10", "program": "dft", "energy_above_hull_meV_per_atom": 66, "magnetic_order": "none"}, "notes_on_the_results": {"notes": ["Every transition is moved up by 0.42 eV, which makes the least direct gap 2.88 eV, as in HSE06. The band gap in HSE06 is 2.60 eV, and without phonons nothing is absorbed between the two.", "The transition across r²SCAN+rVV10's least direct gap, at Γ, is weak: its Kane energy 2|p|²/m is 0.29 eV, as a mean over polarisations (0.44 across c and 0.00 along c). That is summed over the 2 transitions within about 0.03 eV of the lowest. The first transition at that point whose mean Kane energy is 1 eV or more lies 0.34 eV higher.", "Direct absorption that is under 1 per μm, but can still matter in a thick piece, begins at the least direct gap of 2.88 eV.", "The polarisations' onsets lie close together: their spread, from where one reaches 1 per μm to where all do, is 0.05 eV.", "Up to 10 eV, the mean ε₂, smoothed by 0.1 eV, has peaks of 9.3 at 4.9 eV and 8.8 at 6.0 eV.", "Sunlight (AM1.5G) offers 5.1 mA/cm² above the band gap of 2.60 eV, of which a film 500 nm thick on a mirror, with no reflection at its front, absorbs 1.4 by direct transitions. With only the radiative loss of a perfect absorber with that gap, a film's efficiency would be 2.8%.", "Spin–orbit coupling, which is left out, narrows the least direct gap by 0.31 eV, and may move the onsets by as much. The Abbe number would be lower, with the edge so near to blue light. A solar cell's efficiency could be far from this one.", "The remaining notes are on the crystal's structure and ground state.", "The crystal lies 66 meV per atom above another structure of this formula, one from the Materials Project in space group Fm-3m."]}, "run_times": {"this_property": ["HSE06 single point with band energies (4 atoms, 75 k-points, bands at 1 k-point): 5 s on 16 vCPUs (Intel Xeon).", "r²SCAN+rVV10 single point with independent-particle optics (4 atoms, 144 k-points, 62 bands, k·p interpolation between the k-points): 25 s on 4 vCPUs (Intel Xeon).", "r²SCAN+rVV10 single point with independent-particle optics (4 atoms, 144 k-points, 1 k-point for the optics, 20 empty bands): 11 s on 4 vCPUs (Intel Xeon).", "Together these used 3.7 vCPU-minutes."]}}